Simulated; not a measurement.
{"formula": "La2CoCuN", "space_group": "P4/mmm", "property": "magnetic ground state among collinear orders", "method": {"name": "r²SCAN", "program": "dft", "known_error": "On metals of V to Ni other than oxides and halides in our tests, it told rightly whether a magnet has a net moment or is an antiferromagnet in 82 of 96, made strong magnets' net moments 14% too large on average, and gave moments to 13 of 22 that have no magnetic order. Its competing phases and elements may have used any of our builds. Put on one zero, their energies agreed within 0.13 meV per atom in nine of ten, but about one magnetic run in fifty ended in another state."}, "notes": ["The moments are spins alone, and a site's is that within a sphere whose radius is about 0.4 of its atom's shortest bond.", "Plain r²SCAN's moments in the antiferromagnetic metals that we tested were about right where the measured ones are large, but 1 to 2 μB too high where those are about 2 μB or less. Plain r²SCAN also gives moments, small or large, to many metals that have no magnetic order."], "caution": "Some of these results are doubtful; see the notes after them.", "structure": {"cell": {"a": 5.209, "c": 3.644}, "sites": [["La", "2e", 0, 0.5, 0.5], ["Co", "1a", 0, 0, 0], ["Cu", "1c", 0.5, 0.5, 0], ["N", "1b", 0, 0, 0.5]], "relaxed_in": "r²SCAN", "starting_structure": "a calculated one from the Alexandria database"}, "values": {"magnetic_order": "antiferromagnetic", "kind_of_order_is_decided_in_this_method": true, "net_moment_μB_per_formula_unit": 0.0, "site_moments_μB": {"La": [0.05, -0.05, 0.0], "Co": [1.42, -1.42], "N": [0.14, -0.14]}, "list_of_orders": [{"order": "the ground state's order (spins opposed in none of the Co–Co pairs at 3.65 Å and half at 5.20 Å)", "energy_meV_per_magnetic_atom": -31}, {"order": "parallel spins", "energy_meV_per_magnetic_atom": 0}, {"order": "spins opposed in none of the Co–Co pairs at 3.65 Å and all at 5.20 Å", "energy_meV_per_magnetic_atom": 5.5}, {"order": "spins opposed in half of the Co–Co pairs at 3.65 Å and half at 5.20 Å", "energy_meV_per_magnetic_atom": 27}, {"order": "spins opposed in all of the Co–Co pairs at 3.65 Å and all at 5.20 Å", "energy_meV_per_magnetic_atom": 101}]}, "ground_state": {"method": "r²SCAN", "program": "dft", "energy_above_hull_meV_per_atom": 114}, "notes_on_the_results": {"notes": ["By their coarse meshes of k-points, the list's energies can be several meV off.", "Spins are parallel out to 3.64 Å, and opposed in half of the Co–Co pairs at 5.21 Å and in half at 6.36 Å. The spins form alternating (100) layers, 5.2 Å apart. The pairs that N bridges at over 140° are Co–N–Co at 3.64 Å (180°), all parallel.", "This is the lowest state found from eight collinear starts. The list's distances and energies, per Co, are from rougher runs with fewer k-points, on the structure relaxed from parallel spins. With the two compared states relaxed and with the full k-points, this state lies 26 meV per Co below parallel spins. The list leaves out further states, from +111 up."]}}